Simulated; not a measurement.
{"formula": "Ga7AlAs8", "space_group": "F-43m", "property": "a dopant's or impurity's charge states, levels and formation energy", "of": {"defect": "interstitial B"}, "series": ["Guests between the atoms in Ga7AlAs8 (F-43m)", "B between the atoms in different crystals"], "results": {"r²SCAN": {"method": {"name": "r²SCAN supercell at one k-point, searched from several starting structures in PBEsol, with more supplied afterwards, corrected for its size, and set against HSE06's band edges, with the energies of the states that are stable or nearly so from a larger supercell of 128 atoms at four k-points", "program": "VASP 6.6.1 for the supercells and the alignment of the band edges, and our DFT code for the host's permittivities, gap in HSE06 and competing phases, with our own scripts for the search, the relaxations and the size correction", "known_error": "As it's run here, against 10 measured levels of interstitials (all in Si or Ge), this method was 0.08 eV off on average, or 7% of the gap (18% at worst), where guessing mid-gap is 27% off. Any that it didn't find in the gap (2) count as at its edge. That passed our mark. The tests of the method as it's run here weren't blind: the calculation, and our rules for which values count, were refined after results on those cases had been seen, though nothing was fitted to them. Formation energies were checked only for 8 interstitial 3d metals in Si, and were 0.43 eV (16%) from measured ones on average, and mostly too low.", "formation_energies": "They are VASP's, all lowered by 0.03 eV, which is our DFT code's difference from it on single points at a charge of +1, each with its own elements. That is because VASP's PAW files here are lighter."}, "values": {"host_band_gap_in_HSE06_eV": 1.48, "stable_charges": [1, -1], "further_charges_may_be_stable": true, "transition_levels": [{"charges": "+1/-1", "above_valence_band_eV": 1.09, "below_conduction_band_eV": 0.4}], "formation_energy_with_fermi_level_at_valence_band_top_eV": {"+3": 3.33, "+2": 3.45, "+1": 3.31, "0": 4.42, "-1": 5.48}, "formation_energy_with_fermi_level_in_mid_gap_eV": 4.05, "growth_for_these_energies": {"favours_the_defect": "most", "chemical_potentials_from_elements_at_0_K_eV": {"B": -0.09}, "in_equilibrium_with": ["elemental Ga", "solid B₆As from the Materials Project", "solid GaAs from the Materials Project"]}, "capture_of_a_carrier": {"check_of_the_relaxation_energy": {"method": "r²SCAN in VASP, on its own structures, corrected for each cell's size", "in_the_first_supercell_at_one_k_point_eV": 0.29, "in_128_atoms_with_four_k_points_eV": 0.27}, "charge_before": -1, "captures": "hole", "zero_phonon_line_eV": 1.06, "relaxation_energy_eV": 0.29, "mean_phonon_energy_meV": null, "huang_rhys_factor": null, "classical_barrier_to_nonradiative_capture_eV": null, "emission_peak_if_radiative_eV": 0.77, "emission_width_at_300_K_eV": null}}, "bader_charges": {"method": "Bader's partition of r²SCAN's density in our DFT code, on VASP's structures and spins, in units of e. They are usually much smaller than formal charges.", "by_the_cell's_charge": {"+1": {"guest": -0.1, "nearest_neighbours": [{"element": "Ga", "count": 1, "mean_charge": 0.68, "in_the_perfect_crystal": 0.77}, {"element": "As", "count": 2, "mean_charge": -0.57, "in_the_perfect_crystal": -0.77}]}, "−1": {"guest": -0.34, "nearest_neighbours": [{"element": "Ga", "count": 2, "mean_charge": 0.71, "in_the_perfect_crystal": 0.77}, {"element": "As", "count": 1, "mean_charge": -0.6, "in_the_perfect_crystal": -0.77}]}}}, "second_code": {"method": "Our DFT code repeated the stable states in r²SCAN as single points on VASP's structures and spins, with its own PAW files and its own energies of the elements. It then searched each for a lower electronic state, with the spin free and the atoms held. The structures, the band edges, any change in a larger supercell and any hydrogen-like estimate are taken from the first calculation, so those aren't checked.", "levels_above_valence_band": {"(+1/−1)": {"VASP_eV": 1.09, "dft_eV": 1.09, "difference_as_percent_of_the_gap": 0.3}}, "formation_energy_from_the_elements_in_mid_gap": {"VASP_eV": 3.98, "dft_eV": 3.96, "difference_as_percent": -0.7}, "search_by_charge": {"+1": "It found no state more than 0.05 eV lower.", "−1": "It found no state more than 0.05 eV lower."}}, "g0w0": {"method": "Our DFT code ran G₀W₀ from r²SCAN, without spin–orbit coupling, on the host's own cell, with a k-mesh of 2×2×2, and on the defect's closed shells, with the supercell's 64 sites and one k-point. A closed shell's quasiparticle gives the level with the atoms held, and our own code corrects that for the cell's size, taking its charge as a point. VASP's energy of the relaxation that follows is added where an electron leaves, and subtracted where one arrives. A level that takes several electrons at once is the mean of its steps. These levels weren't converged in the cell's size or checked against measurements, and a d or f level can depend strongly on the functional from which G₀W₀ starts.", "host's_gap_eV": 1.55, "levels": {"(+1/−1)": {"r²SCAN's_level_as_percent_of_HSE06's_gap": 73, "G₀W₀'s_level_above_its_valence_band_eV": 1.25, "as_percent_of_its_gap": 81, "steps": [{"from_charge": 1, "to_charge": 0, "G₀W₀'s_level_with_the_atoms_held_eV": 1.58, "r²SCAN's_relaxation_energy_eV": 0.32, "doubt": "Relaxed from its copy nearest the initial structure, the final state lies 0.11 eV higher in this supercell, so the relaxation energy is unsure by at least that difference.", "change_in_a_larger_supercell_eV": 0.06}, {"from_charge": -1, "to_charge": 0, "G₀W₀'s_level_with_the_atoms_held_eV": 0.74, "r²SCAN's_relaxation_energy_eV": 0.29, "change_in_a_larger_supercell_eV": 0.14}]}}}}, "HSE06": {"method": {"name": "HSE06 supercell at one k-point, with the atoms relaxed from where r²SCAN left them after a search in PBEsol, and from the structures that were supplied afterwards, and corrected for its size, with r²SCAN's changes of energy in a larger supercell of 128 atoms at four k-points", "program": "Our DFT code, after the semilocal runs in VASP 6.6.1, with our own scripts for the search, the relaxations and the size correction", "known_error": "As it's run here, against 9 measured levels of interstitials (all in Si or Ge), this method was 0.13 eV off on average, or 12% of the gap (28% at worst), where guessing mid-gap is 26% off. Any that it didn't find in the gap (2) count as at its edge. That missed our pass mark, since it lacked over a fifth of the levels. It gave no value for 1 more. The tests of the method as it's run here weren't blind: the calculation, and our rules for which values count, were refined after results on those cases had been seen, though nothing was fitted to them."}, "values": {"host_band_gap_eV": 1.48, "stable_charges": [3, 1, -1], "further_charges_may_be_stable": true, "transition_levels": [{"charges": "+3/+1", "above_valence_band_eV": 0.11, "below_conduction_band_eV": 1.37}, {"charges": "+1/-1", "above_valence_band_eV": 1.14, "below_conduction_band_eV": 0.34}]}}, "DD-RSH-CAM": {"method": {"name": "DD-RSH-CAM supercell at one k-point, with the atoms relaxed from where r²SCAN left them after a search in PBEsol, and from the structures that were supplied afterwards, and corrected for its size, with r²SCAN's changes of energy in a larger supercell of 128 atoms at four k-points", "program": "Our DFT code, after the semilocal runs in VASP 6.6.1, with our own scripts for the search, the relaxations and the size correction", "known_error": "As it's run here, against 9 measured levels of interstitials (all in Si or Ge), this method was 0.23 eV off on average, or 20% of the gap (54% at worst), and mostly too high, where guessing mid-gap is 26% off. Any that it didn't find in the gap (2) count as at its edge. That missed our pass mark, since it lacked over a fifth of the levels. It gave no value for 1 more. The tests of the method as it's run here weren't blind: the calculation, and our rules for which values count, were refined after results on those cases had been seen, though nothing was fitted to them."}, "values": {"host_band_gap_eV": 1.71, "stable_charges": null, "transition_levels": [{"charges": "+3/+1", "above_valence_band_eV": null, "below_conduction_band_eV": null}, {"charges": "+1/0", "above_valence_band_eV": 1.18, "below_conduction_band_eV": 0.53}, {"charges": "0/-1", "above_valence_band_eV": 1.19, "below_conduction_band_eV": 0.52}]}}}, "agreement": "The functionals r²SCAN and HSE06 agree that this defect can turn positive (a donor level) or negative (an acceptor level), but not on its charges: in r²SCAN it is stable at a charge of +1 and −1; in HSE06 at +3, +1 and −1. A level counts here however deep it is, and needn't dope the crystal. Further charges may be stable in each. The defect has no settled list of charges in DD-RSH-CAM. The one level that can be compared is (+1/−1): r²SCAN and HSE06 put it 74% and 77% of the way up their gaps, and differ by 3% of the gap. Levels that aren't settled in DD-RSH-CAM are left out of this comparison, and may differ more. These results aren't independent: they share the structures that were supplied, the hybrids otherwise start from r²SCAN's structures and spins, or from each other's, and try no other charge, and r²SCAN takes HSE06's band edges.", "formation_energy_from_the_elements_in_mid_gap": {"about": "The guest comes from its element at 0 K, and any atom that it replaces returns to its own, so no compound limits their chemical potentials. The Fermi level is in the middle of HSE06's gap, and each method has its own lowest charge there. The elements have r²SCAN's structures and magnetic orders in each method, but for weak moments and moves worth under 0.05 eV, and any change that r²SCAN found in a larger supercell is added in each. Unless it's noted otherwise, the r²SCAN and rev-vdW-DF2 values are VASP's, shifted by our DFT code's difference from it on single points in r²SCAN. The HSE06 value comes from the same code and supercells as its levels, with no dispersion forces. The rev-vdW-DF2 value comes from single points in VASP on r²SCAN's structures and spins, at each charge within 0.5 eV of the lowest in r²SCAN. HSE06's and rev-vdW-DF2's formation energies haven't been checked against measurements.", "r²SCAN": {"program": "VASP, shifted towards our DFT code", "charge": 1, "energy_eV": 3.96}, "HSE06": {"program": "our DFT code", "charge": 1, "energy_eV": 4.05, "by_charge_with_fermi_level_at_valence_band_top_eV": {"+3": 3.08, "+1": 3.31, "−1": 5.59}}, "rev-vdW-DF2": {"program": "VASP, shifted towards our DFT code", "charge": 1, "energy_eV": 3.86}, "agreement": {"on_the_sign": "they agree", "spread_eV": 0.19, "spread_as_percent_of_the_mean_size": 5}}, "explaining_quantities": {"about": "These are for the first supercell, and the charges that came out stable, except those whose energy is only an estimate. Each functional relaxes from the last one's structure, and stops once it's predicted to gain under 8 meV more (16 in r²SCAN, after its first step), so distances may be a few hundredths of an Å off its own minimum, or still the last one's. One k-point can split bonds that should be equal, by as much as 6% for a soft centre in a narrow gap, and so a splitting of that size doesn't show a real distortion. A guest's move off its site may be false too. Orbitals are Kohn–Sham ones at the supercell's one k-point, which misses the band edges, and count from that functional's own valence-band top with no correction for the cell's charge, so they aren't transition levels. The nearest atoms needn't all be bonded.", "host_band_edges_on_r²SCAN's_structure_with_the_mean_potentials_aligned": {"r²SCAN": {"valence_band_top_eV": 0.0, "conduction_band_bottom_eV": 1.06}, "HSE06": {"valence_band_top_eV": -0.17, "conduction_band_bottom_eV": 1.31}}, "host_static_permittivity_in_r²SCAN_principal_values": [13.1, 13.1, 13.1], "r²SCAN": {"moments_and_shares": "within VASP's atomic spheres", "by_charge": {"+1": {"nearest_atoms_Å": {"Ga": [1.96, 3.44], "As": [1.97, 2.0]}, "largest_move_of_a_host_atom_Å": 0.89, "the_cell's_moment_μB": 0, "highest_filled_orbital": {"eV": -0.11, "percent_on_the_guest": 14}, "lowest_empty_orbital": {"eV": 1.37, "percent_on_the_guest": 38}}, "-1": {"nearest_atoms_Å": {"As": [1.93], "Ga": [2.02, 2.04, 3.24]}, "largest_move_of_a_host_atom_Å": 1.26, "the_cell's_moment_μB": 0, "highest_filled_orbital": {"eV": 0.43, "percent_on_the_guest": 7}, "lowest_empty_orbital": {"eV": 1.62, "percent_on_the_guest": 0}}}}, "HSE06": {"moments_and_shares": "Hirshfeld's and Voronoi's, in our DFT code", "by_charge": {"+3": {"nearest_atoms_Å": {"As": [2.14, 2.14, 2.2, 2.21]}, "largest_move_of_a_host_atom_Å": 2.92, "the_cell's_moment_μB": 0, "highest_filled_orbital": {"eV": -0.29, "percent_on_the_guest": 1}, "lowest_empty_orbital": {"eV": 1.24, "percent_on_the_guest": 2}}, "+1": {"nearest_atoms_Å": {"Ga": [1.96, 3.44], "As": [1.98, 2.01]}, "largest_move_of_a_host_atom_Å": 0.9, "the_cell's_moment_μB": 0, "highest_filled_orbital": {"eV": -0.16, "percent_on_the_guest": 13}, "lowest_empty_orbital": {"eV": 1.75, "percent_on_the_guest": 38}}, "-1": {"nearest_atoms_Å": {"As": [1.93], "Ga": [2.02, 2.04, 3.23]}, "largest_move_of_a_host_atom_Å": 1.28, "the_cell's_moment_μB": 0, "highest_filled_orbital": {"eV": 0.43, "percent_on_the_guest": 9}, "lowest_empty_orbital": {"eV": 2.02, "percent_on_the_guest": 0}}}}, "DD-RSH-CAM": {"moments_and_shares": "Hirshfeld's and Voronoi's, in our DFT code", "by_charge": {"+3": {"is_settled": false, "nearest_atoms_Å": {"As": [2.13, 2.13, 2.19, 2.21]}, "largest_move_of_a_host_atom_Å": 2.92, "the_cell's_moment_μB": 0, "highest_filled_orbital": {"eV": -0.29, "percent_on_the_guest": 1}, "lowest_empty_orbital": {"eV": 1.28, "percent_on_the_guest": 2}}, "+1": {"is_settled": false, "nearest_atoms_Å": {"Ga": [1.96, 3.45], "As": [1.98, 2.0]}, "largest_move_of_a_host_atom_Å": 0.91, "the_cell's_moment_μB": 0, "highest_filled_orbital": {"eV": -0.12, "percent_on_the_guest": 14}, "lowest_empty_orbital": {"eV": 1.79, "percent_on_the_guest": 36}}, "0": {"is_settled": false, "nearest_atoms_Å": {"As": [1.89], "Ga": [2.02, 2.98], "Al": [2.26]}, "largest_move_of_a_host_atom_Å": 1.17, "the_cell's_moment_μB": 1, "moment_on_the_guest_μB": 0.28, "highest_filled_orbital": {"eV": 0.38, "percent_on_the_guest": 22}, "lowest_empty_orbital": {"eV": 1.47, "percent_on_the_guest": 24}}, "-1": {"is_settled": false, "nearest_atoms_Å": {"As": [1.94], "Ga": [2.03, 2.04, 3.23]}, "largest_move_of_a_host_atom_Å": 1.29, "the_cell's_moment_μB": 0, "highest_filled_orbital": {"eV": 0.46, "percent_on_the_guest": 9}, "lowest_empty_orbital": {"eV": 2.11, "percent_on_the_guest": 0}}}}}, "structure": {"host": {"relaxed_in": "r²SCAN", "relaxed_by": "our DFT code", "cell": {"a": 11.34}, "sites": [["Ga", "4a", 0, 0, 0], ["Ga", "24g", 0.0002, 0.25, 0.25], ["Al", "4b", 0.5, 0.5, 0.5], ["As", "16e", 0.3751, 0.3751, 0.3751], ["As", "16e", 0.875, 0.875, 0.875]], "starting_structure": "an ordered model of a disordered alloy, made by putting other elements into a structure from the Materials Project or the Crystallography Open Database and relaxing it with the learned potential PET-OMat"}, "defect_in_r²SCAN": {"supercell_vectors_Å": [[0.0, 11.34, 0.0], [-11.34, 0.0, 0.0], [0.0, 0.0, 11.34]], "the_16_nearest_atoms_from_the_guest_by_charge_Å": {"+1": [["Ga", 0.03, 0.05, 1.96], ["As", -1.31, -1.32, -0.67], ["As", 1.36, 1.35, -0.58], ["Ga", -2.86, 0.12, -1.91], ["Ga", 0.12, -2.86, -1.92], ["Ga", -0.03, 2.93, -1.89], ["Ga", 2.93, -0.03, -1.89], ["As", 1.61, -1.49, 2.78], ["As", -1.5, 1.62, 2.79], ["As", -1.41, 1.5, -3.29], ["As", 1.5, -1.41, -3.29], ["Ga", -2.69, -2.69, 1.0], ["Ga", 2.76, 2.76, 1.06], ["Ga", 2.87, -2.77, 1.06], ["Ga", -2.78, 2.87, 1.06], ["As", -4.2, 1.45, -0.35]], "-1": [["As", 0.54, 1.79, -0.48], ["Ga", -1.35, -0.65, 1.36], ["Ga", 1.26, -0.97, -1.28], ["Ga", -1.56, 2.45, -1.44], ["Ga", 1.46, 2.46, 1.61], ["As", -2.87, -2.06, 0.04], ["As", -0.02, -2.06, 2.89], ["As", 2.89, -2.15, 0.07], ["As", -0.08, -2.17, -2.88], ["As", 2.7, 0.68, -2.67], ["Al", -1.49, -3.5, -1.38], ["As", -2.84, 0.82, -2.77], ["Ga", 1.42, -3.49, 1.5], ["As", -2.81, 0.76, 2.83], ["As", 2.8, 0.82, 2.87], ["Ga", -1.43, -0.62, -4.21]]}}}, "notes": {"on all the methods": ["Charges from +3 to −1 were calculated, in a supercell of 64 atoms whose images lie 11.3 Å apart. There, at one mean-value k-point, away from Γ, VASP relaxed 218 defect structures with PBEsol, and then, with r²SCAN, the best at each charge that the defect held. A relaxation stops, often at its first step in the second functional, once it is predicted to gain under 4 meV more in the first or 8 meV in the second (16 after its first step), and that gain is counted. One that runs out of steps may have up to 50 meV left. The size correction (after Kumagai and Oba) uses a static permittivity of 13.1. Of the structures in PBEsol, 120 began from random places, at charges of +3, +2, +1, 0 and −1, and 21 of these came to no usable end. An earlier best structure at each such charge was also relaxed further in PBEsol, towards a tolerance of 0.2 meV. Where PBEsol left other forms near the best there, the lowest few were relaxed in r²SCAN too. Last, six in PBEsol began from the best structure of a nearby charge. That stage, with its finds carried to nearby charges, lowered the first supercell's own state by 0.14 eV at +2, 0.46 eV at +1, 0.31 eV at 0 and 0.16 eV at −1. Since the first supercell's size can decide between close structures, five more of them, at charges of +1, 0 and −1, were relaxed in r²SCAN in a larger one too. So were three that came of relaxing a winner's structure at a nearby charge in the first supercell, at charges of +3, +2 and 0. For the charge +2 such a structure lies 0.54 eV (37% of HSE06's gap) below the earlier choice there, and 0.40 eV below it in the first supercell. It began from a structure that had won at +1, and takes the earlier one's place in both cells. For the charge +1 such a structure lies 0.10 eV (7% of HSE06's gap) below the earlier choice there, and 0.08 eV below it in the first supercell. It takes that one's place in both cells. Unless it was supplied later, a structure that was replaced didn't go on to the hybrids, in which it could be the lower. After all that, one more structure was supplied, since other runs of ours suggested a lower state or a further stable charge. At +3 there was one that we had reached by relaxations, at this charge or others, from a structure that our searches by DFT had found for another guest in this crystal. That one was relaxed in r²SCAN in the first supercell and, if it was sound there, in the larger one, which decides. That lowered r²SCAN's own state by 0.40 eV at +3. Each form that we had reached so was also tried in PBEsol at any nearby charge where it seemed promising, and only the best were supplied.", "But for what was supplied, only its likeliest places and some random ones were calculated, so a lower one may have been missed.", "A guest that takes a host atom's site, and leaves that atom between the others, can count as this defect too, but the search often misses such forms. The values aren't compared with those of the two as separate defects, which may cost less.", "Only the nearest neighbours are listed, so longer bonds may be left out.", "Every value leaves out spin–orbit coupling, which in r²SCAN narrows the host's gap by 0.10 eV (10%).", "The host was relaxed with its symmetry kept. On a coarser k-mesh that both codes took, VASP's gap with the supercell's PAW files differs from our DFT code's in HSE06 by −0.015 eV (−1.0%), and in DD-RSH-CAM by −0.066 eV (−3.8%). The conduction-band bottom is set by our DFT code's gap, so depths below it from VASP's cells would change by as much against VASP's own.", "DD-RSH-CAM's share of exact exchange comes from the electronic permittivity in r²SCAN, and wasn't made self-consistent. Fitted to the screening in the random-phase approximation on r²SCAN's bands, its inverse range is 1.20 Å⁻¹.", "The search can still miss a lower structure. In 91 settled defects of a random sample, twelve further random starting structures at each charge that they held lowered the least energy at some Fermi level by over 0.1 eV in 11, in r²SCAN's first supercell. The median of those falls was 0.4 eV (17% of the gap), and the largest 1.9 eV. Counting unstable charges too, 27 of 424 states fell by over 0.1 eV. This record's search had one more round than was tested there, and how often that still misses a structure wasn't measured.", "At a charge of +2, +1, 0 and −1, the search's last stage replaced its earlier state, for a gain of under 0.5 eV. That earlier state could still be the lower in a larger supercell or a hybrid.", "To scale any error here, 0.1 eV is 6.7% of this crystal's gap in HSE06. The tests and other runs of ours that the methods' notes cite mostly used earlier builds of the programs."], "on r²SCAN": ["Aligned by the mean electrostatic potential, HSE06's valence-band top lies 0.17 eV below r²SCAN's, and its conduction-band bottom 0.25 eV above r²SCAN's, whose gap is 1.06 eV with the supercell's settings. Unless it is said below, a deep level stays put while those edges move, so its depth changes by that edge's shift.", "With r²SCAN, VASP also relaxed the states that are stable or nearly so in a larger supercell, of 128 atoms whose images lie 16.0 Å apart, and corrected them likewise. That changed their energies by +0.20 eV at +3, −0.03 eV at +2, −0.03 eV at +1, +0.03 eV at 0 and +0.17 eV at −1. In that cell they and the perfect crystal were last relaxed with four k-points in place of one, which by itself changed their energies by up to 0.04 eV. The results include those changes, while the structures and the relaxation that follows a capture are the first cell's. Any other charge takes the change of the nearest one that was repeated, or of that one's earlier structure where the larger cell chose another. Counting from the valence-band top, and with the structures that the larger cell chose, the first cell alone gave (+3/+1) at 0.10 eV; (+1/−1) at 0.99 eV. A still larger cell might move (+1/−1) by up to as much again, either way.", "The level (+1/−1) takes more than one electron at once, but there the charge 0 lies 0.03 eV higher, so near that a negative U isn't shown.", "At a charge of +1, it has 1 Ga at 1.96 Å and 2 As at 1.97 to 2.00 Å, and one Ga atom has moved 0.9 Å away from it. At a charge of −1, it has 1 As at 1.93 Å and 2 Ga at 2.03 Å, and one As atom has moved 1.3 Å away from it.", "At a charge of +3 it or the atoms near it can rearrange, but the best such structure that was found misses being stable by 0.02 eV where it comes nearest: it has 4 As at 2.14 to 2.22 Å, and one Al atom has moved 2.9 Å away from it.", "These energies put the crystal 2 meV per atom above its competing phases of other formulas, which is within the functional's error, so it is taken as level with them, which narrows the chemical potentials' range or fixes them. From its element at 0 K, whatever else that would form, it costs 0.09 eV less.", "At a charge of −1 the defect can capture a hole from the valence-band top, which frees 1.06 eV. The atoms then rearrange, by 17.6 amu^½ Å in mass-weighted distance, and give 0.29 eV to phonons, so the emission peaks at 0.77 eV. Of that relaxation, 0.02 eV is the correction for the cell's size, mostly for the ions' polarisation beyond it. The motion and its forces are only those within the cell. An atom moves by 1.5 Å or more, even to the nearest copy of the final structure. Any error in HSE06's gap passes into these energies. So this capture's relaxation may include a step from one well to another, which one pair of parabolas doesn't describe, and no phonon energy, Huang–Rhys factor, barrier or width is given. This capture is at the level (0/−1), 1.06 eV above the valence-band top and 0.42 eV below the conduction-band bottom. That isn't among the levels above, since the state at a charge of 0 misses being stable by 0.03 eV where it comes nearest. In that state, with one unpaired electron and 40% of the atoms' spin on one B, it has 1 As at 1.89 Å, 1 Ga at 2.00 Å and 1 Al at 2.28 Å, and one As atom has moved 1.1 Å away from it. In our tests of an earlier version of this method in GaN, emission peaks were 0.15 to 0.9 eV too low, or 4 to 26% of its gap.", "The chemical potentials rest on energies at 0 K in r²SCAN, by our DFT code, of the elements, the host and any competing phases, each relaxed within its symmetry and searched for lower magnetic states in small cells. Those phases were picked from lists of known and predicted crystals by earlier calculations and learned potentials' estimates, so one may have been missed. Unmeasured cells that seem to be only the host with a little of the guest weren't counted."], "on HSE06": ["Our DFT code then relaxed the perfect cell and seven of the defect's structures in HSE06, on the same lattice. The perfect cell's atoms hardly moved. The valence-band top and the gap of 1.48 eV are HSE06's by our DFT code for the crystal's own cell, whose atoms were relaxed likewise, but on a k-mesh and with its symmetry kept. That hardly changed the gap.", "At each structure's end our DFT code searched for a lower electronic state, with the net spin free. The atoms were held in that search, so it can miss a state that is lower only once they have moved. For the states that count it found none more than 0.03 eV lower.", "Last, this hybrid relaxed the defect straight from each supplied structure. At +3 that gave the state that counts, whose gain on relaxing is from there.", "With r²SCAN, VASP also relaxed the states that are stable or nearly so in a larger supercell, of 128 atoms whose images lie 16.0 Å apart, and corrected them likewise. That changed their energies by +0.20 eV at +3, −0.03 eV at +2, −0.03 eV at +1, +0.03 eV at 0 and +0.17 eV at −1. In that cell they and the perfect crystal were last relaxed with four k-points in place of one, which by itself changed their energies by up to 0.04 eV. HSE06 wasn't run in that cell, and its energies at those charges are given the same changes. A still larger cell might move a level by up to as much again, either way. Any other charge takes the change of the nearest one that was repeated, or of that one's earlier structure where the larger cell chose another.", "As the Fermi level rises through the gap, the defect's charge goes from +3 to +1, then −1. (+3/+1) lies 0.11 eV above the valence-band top and 1.37 eV below the conduction-band bottom. It takes more than one electron at once (negative U), and there the charge +2 lies 0.32 eV higher. (+1/−1) lies 1.14 eV above the valence-band top and 0.34 eV below the conduction-band bottom. It takes more than one electron at once, but there the charge 0 lies 0.04 eV higher, so near that a negative U isn't shown.", "Counting from the valence-band top, the study from r²SCAN's energies, in the same gap, has (+1/−1) at 1.09 eV.", "At a charge of +3, it has 4 As at 2.14 to 2.21 Å, and one Al atom has moved 2.9 Å away from it. At a charge of +1, it has 1 Ga at 1.96 Å and 2 As at 1.98 to 2.01 Å, and one Ga atom has moved 0.9 Å away from it. At a charge of −1, it has 1 As at 1.93 Å and 2 Ga at 2.03 Å, and one As atom has moved 1.3 Å away from it.", "The defect's own relaxation in HSE06 gained 0.01 eV at +3, 0.01 eV at +2, 0.01 eV at +1, 0.02 eV at 0 and 0.01 eV at −1.", "The following capture's numbers are only for information, and aren't settled, since one of its two states isn't counted as stable. At a charge of +3 the defect can capture an electron from the conduction-band bottom, which frees 1.05 eV. The atoms then rearrange, by 23.9 amu^½ Å in mass-weighted distance, and give 0.03 eV to phonons, so the emission peaks at 1.02 eV. An atom moves by 1.5 Å or more, even to the nearest copy of the final structure. Any error in HSE06's gap passes into these energies. So this capture's relaxation may include a step from one well to another, which one pair of parabolas doesn't describe, and no phonon energy, Huang–Rhys factor, barrier or width is given. This capture is at the level (+3/+2), 0.43 eV above the valence-band top and 1.05 eV below the conduction-band bottom. That isn't among the levels above, since the state at a charge of +2 misses being stable by 0.32 eV where it comes nearest. In that state, with one unpaired electron and 53% of the atoms' spin on one B, one Ga and two As, it has 2 As at 1.97 Å and 1 Ga at 2.03 Å, and one Ga atom has moved 0.9 Å away from it.", "That near the valence-band top, and at so high a charge, (+3/+1) may not lie in the gap at all, given the error of the correction for the cell's size.", "At a charge of +3 it has in effect taken one Al's site in the first supercell, so the atom without a site is the host's."], "on DD-RSH-CAM": ["Our DFT code then relaxed the perfect cell and seven of the defect's structures in DD-RSH-CAM, on the same lattice. The perfect cell's atoms moved by up to 0.01 Å, which gained 0.00 eV, and the defect's structures were given the same moves beforehand. The valence-band top and the gap of 1.71 eV are DD-RSH-CAM's by our DFT code for the crystal's own cell, whose atoms were relaxed likewise, but on a k-mesh and with its symmetry kept. That hardly changed the gap. DD-RSH-CAM's share of exact exchange falls from 100% at short range to 9% at long range, which is the inverse of the crystal's electronic permittivity, and is half way between at 0.4 Å.", "At a charge of +2 the relaxation missed a lower structure, that of the next charge, so its levels aren't settled.", "At each structure's end our DFT code searched for a lower electronic state, with the net spin free. The atoms were held in that search, so it can miss a state that is lower only once they have moved. For the states that count it found none more than 0.03 eV lower.", "Last, this hybrid relaxed the defect straight from each supplied structure. At +3 that gave the state that counts, whose gain on relaxing is from there.", "With r²SCAN, VASP also relaxed the states that are stable or nearly so in a larger supercell, of 128 atoms whose images lie 16.0 Å apart, and corrected them likewise. That changed their energies by +0.20 eV at +3, −0.03 eV at +2, −0.03 eV at +1, +0.03 eV at 0 and +0.17 eV at −1. In that cell they and the perfect crystal were last relaxed with four k-points in place of one, which by itself changed their energies by up to 0.04 eV. DD-RSH-CAM wasn't run in that cell, and its energies at those charges are given the same changes. A still larger cell might move a level by up to as much again, either way. Any other charge takes the change of the nearest one that was repeated, or of that one's earlier structure where the larger cell chose another.", "As the Fermi level rises through the gap, the defect's charge seems to go from +3 to +1, then 0, then −1. (+3/+1) isn't settled, and came out 0.26 eV above the valence-band top and 1.45 eV below the conduction-band bottom. It takes more than one electron at once (negative U), and there the charge +2 lies 0.38 eV higher. (+1/0) lies 1.18 eV above the valence-band top and 0.53 eV below the conduction-band bottom. (0/−1) lies 1.19 eV above the valence-band top and 0.52 eV below the conduction-band bottom.", "Counting from the valence-band top, the study from r²SCAN's energies, in HSE06's gap of 1.5 eV, has (+1/−1) at 1.09 eV. That puts (+1/−1) 0.40 eV below HSE06's conduction-band bottom.", "At a charge of +3, it has 4 As at 2.13 to 2.21 Å, and one Al atom has moved 2.9 Å away from it. At a charge of +1, it has 1 Ga at 1.96 Å and 2 As at 1.98 to 2.00 Å, and one Ga atom has moved 0.9 Å away from it. At a charge of 0, with one unpaired electron and 45% of the atoms' spin on one B and one As, it has 1 As at 1.89 Å, 1 Ga at 2.02 Å and 1 Al at 2.26 Å, and one As atom has moved 1.2 Å away from it. At a charge of −1, it has 1 As at 1.94 Å and 2 Ga at 2.03 Å, and one As atom has moved 1.3 Å away from it.", "The defect's own relaxation in DD-RSH-CAM gained 0.01 eV at +3, 0.01 eV at +2, 0.01 eV at +1, 0.03 eV at 0 and 0.03 eV at −1.", "The following capture's numbers are only for information, and aren't settled, since one of its two states isn't counted as stable. At a charge of +3 the defect can capture an electron from the conduction-band bottom, which frees 1.08 eV. Its luminescence isn't settled, since with the atoms held the charge of +2 came out below its relaxed state, so these numbers are only for information. The relaxation is −0.10 eV within the cell, and −0.17 eV with the correction for its size, which would put the emission's peak at 1.24 eV. This capture is at the level (+3/+2), 0.63 eV above the valence-band top and 1.08 eV below the conduction-band bottom. That isn't among the levels above, since the state at a charge of +2 misses being stable by 0.38 eV where it comes nearest. In that state, with one unpaired electron and 53% of the atoms' spin on one B, one Ga and two As, it has 2 As at 1.96 Å and 1 Ga at 2.04 Å, and one Ga atom has moved 0.9 Å away from it.", "That near the valence-band top, and at so high a charge, (+3/+1) may not lie in the gap at all, given the error of the correction for the cell's size.", "The charge 0 is stable by only 0.01 eV, which is within this method's error, so it may not be stable at all.", "At a charge of +3 it has in effect taken one Al's site in the first supercell, so the atom without a site is the host's."]}, "run_times": ["HSE06 single point, with a search for lower states, in our DFT code (64 atoms): 850 s on 8 vCPUs (Intel Xeon).", "HSE06 relaxation, with a search for lower states, in our DFT code, 7 runs (64 to 65 atoms): 120 to 2,457 s each on 8 vCPUs (Intel Xeon).", "HSE06 band edges of the host in our DFT code, 2 runs (16 atoms): 17 to 40 s each on 16 vCPUs (AMD EPYC, Intel Xeon).", "HSE06 relaxation of the host's own cell in our DFT code (16 atoms): 37 s on 16 vCPUs (Intel Xeon).", "DD-RSH-CAM single point, with a search for lower states, in our DFT code (64 atoms): 382 s on 8 vCPUs (AMD EPYC).", "DD-RSH-CAM relaxation, with a search for lower states, in our DFT code, 7 runs (64 to 65 atoms): 294 to 2,672 s each on 8 vCPUs (AMD EPYC, Intel Xeon).", "DD-RSH-CAM band edges of the host in our DFT code (16 atoms): 20 s on 16 vCPUs (AMD EPYC).", "DD-RSH-CAM relaxation of the host's own cell in our DFT code (16 atoms): 61 s on 8 vCPUs (AMD EPYC).", "DD-RSH-CAM band edges of the host in our DFT code (16 atoms): 48 s on 8 vCPUs (AMD EPYC).", "HSE06 relaxation, with a search for lower states, in our DFT code, 2 runs (65 atoms): 16 to 27 s each on one H100.", "HSE06 single point, with a search for lower states, in our DFT code (65 atoms): 16 s on one H100.", "DD-RSH-CAM relaxation, with a search for lower states, in our DFT code (65 atoms): 21 s on one H100.", "DD-RSH-CAM single point, with a search for lower states, in our DFT code (65 atoms): 18 s on one H100.", "HSE06 single point of a reference in our DFT code (12 atoms): 18 s on 8 vCPUs (AMD EPYC).", "r²SCAN single point, with a search for lower states, in our DFT code, 3 runs (64 to 65 atoms): 105 to 122 s each on 8 vCPUs (Intel Xeon).", "r²SCAN single point of a reference in our DFT code (12 atoms): 3 s on 8 vCPUs (AMD EPYC).", "G₀W₀ of the host in our DFT code (16 atoms): 36 s on 16 vCPUs (Intel Xeon).", "G₀W₀ of a doped supercell in our DFT code, 2 runs (65 atoms): 84 to 228 s each on 16 vCPUs (AMD EPYC, Intel Xeon)."]}